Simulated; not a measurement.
{"fragment": "star-C4", "formula": "C4", "abbreviations": {"star-C4": "three bare carbon atoms around a fourth, C4"}, "face": "δ-Ni₂Si(100)", "about": "Part of a survey of atoms and small clusters of C, B, Si and P, some with N or O, which a precursor or co-reactant might leave in the thermal atomic layer deposition of Ni2Si on itself. The slab was cut from the crystal at rev-vdW-DF2's lattice (a = 5.016, b = 3.715, c = 7.040 Å), and is 6.9 Å thick, with its lowest 44% of atoms held and Ni outermost. In rev-vdW-DF2 it had the lowest surface energy, by only 1 to 3%, of 57 endings of 9 low-index faces that aren't polar, each in its smallest cell, at chemical potentials midway between those of the film's equilibria with its two neighbouring solids. In rev-vdW-DF2's tests of this slab with Cl, CO and an adatom, a finer k-mesh than the energies' moved an energy of adsorption by up to 0.007 eV (0.5%), a wider cell (where the site was the same) by 0.009 eV (0.7%), and more held layers by 0.07 eV (5.0%), where the percentages are of those energies' mean size. The film is taken to be this form of the crystal, though it may grow in another, or be amorphous.", "method": "Plane-wave PAW DFT. rev-vdW-DF2 made the structures and vibrations, from starts that learned potentials proposed, and r²SCAN+rVV10, optB88-vdW and RPBE are single points on those structures. optB88-vdW is close kin to rev-vdW-DF2, so their agreement shows little, and RPBE has no dispersion, so it binds large fragments too weakly. A star marks what is adsorbed. Each fragment is alone in its cell on a clean face, where a film that grows is crowded and rough. Energies are electronic, with no zero-point energy unless they say so. The slab is Ni48Si24, with its lowest 32 atoms held, in a cell of 1.05 nm² by 20 Å, with a dipole correction. Its k-mesh is 2×2 shifted for structures and 3×3 for energies, which are extrapolated from a Gaussian smearing of 0.2 eV. Each energy had a search for lower electronic states. rev-vdW-DF2's also tested for a magnet, and the other methods have spin only where it found one. Free molecules and solids were relaxed in rev-vdW-DF2 too, in cells and meshes of their own, and each method has one cutoff for them and the slab. Atoms count as bonded within 1.22 times the sum of their covalent radii plus 0.1 Å, and hollows of different stacking aren't told apart. Wavenumbers are with the slab held still, so by the reduced mass the stretch of a bond to one of its atoms is too low, by up to about half where that atom is much the lighter.", "search": "The learned potential PET-MAD relaxed 112 starts, which were made by docking it at random sites. It then tried 64 changes to the lowest. Another learned potential relaxed 144 more starts. DFT relaxed 3 of the proposed structures.", "known_errors": ["Against 9 binding energies of H, O and small molecules on Ru, Rh and Ir, derived from measurements, the mean absolute error was 0.33 eV (29% of the mean size) in rev-vdW-DF2, 0.49 (43%) in r²SCAN+rVV10, 0.33 (29%) in optB88-vdW and 0.29 (25%) in RPBE. In rev-vdW-DF2, all of them were too strong. RPBE's error is mostly that of NH₃ and two alkanes, which it binds too weakly or not at all. In rev-vdW-DF2, 7 differences between them of over 0.2 eV (0.61 on average) were 25% off, and 100% had the right sign. So rev-vdW-DF2 missed our pass mark (0.2 eV and 25%, with differences under 50% off and 85% right in sign). Trends between faces are barely tested. No measured case had a halogen, a precursor or a large ligand, or was on Mo or a compound.", "No measured case had B, Si, P, a bare cluster or a C–C scission, and the error in an energy of formation grows with each atom.", "A random 75 early fragments were searched again, about three times as hard and from another seed. In rev-vdW-DF2 that found a state over 0.1 eV lower (3% of a mean formation energy) in 6 of them, by at most 0.8 eV. The larger ones among them had had about 50 to 65 starts on PET-MAD, where later ones have 112."], "first_starts_that_became_something_else_on_PET-MAD": {"CCCC*": 37, "cyclo[C(C)CC]*": 15}, "formation_energy_eV": {"reaction": "4 CH4(g) → star-C4* + 8 H2(g)", "rev-vdW-DF2": 8.86, "r²SCAN+rVV10": 9.62, "optB88-vdW": 8.9, "RPBE": 10.19, "range": "1.33 eV, 14% of their mean size (0.76 eV without RPBE)", "signs": "agree"}, "formation_energy_per_atom_eV": {"rev-vdW-DF2": 2.21, "r²SCAN+rVV10": 2.41, "optB88-vdW": 2.22, "RPBE": 2.55}, "in_rev-vdW-DF2": {"bonded": "C to 3 Ni and 1 Si; C to 1 Ni; C to 2 Ni and 1 Si (×2)", "bonds_to_the_slab_Å": {"C1–Ni(s)": [1.99, 2.02, 2.02], "C1–Si(s)": [2.0], "C2–Ni(s)": [2.14], "C3–Si(s)": [1.83], "C3–Ni(s)": [1.89, 2.19], "C4–Si(s)": [1.83], "C4–Ni(s)": [1.89, 2.19]}, "own_bonds_Å": {"C1–C2": 1.54, "C2–C3": 1.43, "C2–C4": 1.43}, "bader_charge_e": -2.91, "bader_charges_e": {"C1": -0.89, "C2": -0.01, "C3": -1.0, "C4": -1.0}, "work_function_eV": {"clean": 4.95, "with_it": 5.21}, "d_band_centre_of_the_bonded_atoms_when_clean_eV": -1.59, "largest_move_of_a_slab_atom_Å": 0.8, "wavenumbers_cm-1": "267 374 400 433 441 585 588 636 652 859 1129 1196", "poses_and_their_eV_above_it_on_the_structures_mesh": [["C to 3 Ni and 1 Si; C to 1 Ni; C to 2 Ni and 1 Si (×2)", 0.0], ["C to 1 Ni and 1 Si (×2); C to 3 Ni", 0.78]], "structure_Å": "C1 0.00 0.00 -0.01; C2 0.96 1.02 0.62; C3 2.37 0.74 0.64; C4 0.61 2.40 0.64; Ni(s) 0.24 0.25 -1.97; Si(s) -1.37 -1.44 0.17; Ni(s) 0.73 -1.76 -0.67; Ni(s) -1.80 0.64 -0.67; Ni(s) 1.82 1.92 -1.12; Si(s) 2.67 -0.56 -0.61; Ni(s) 4.02 1.49 0.11; Si(s) -0.70 2.64 -0.61; Ni(s) 1.27 4.09 0.10"}, "notes_on_the_results": {"doubts": ["It moves an atom of the slab by 0.8 Å, so it doesn't simply lie on the face as that was cut."]}, "run_times": ["a search for a fragment's poses with the learned potential PET-MAD (76 atoms): 370 s on 16 vCPUs (AMD EPYC).", "relaxations with a learned potential, and not DFT (76 atoms): 23 s on one shared H100.", "rev-vdW-DF2 relaxation of a slab, 4 runs (72 to 76 atoms): 23 to 109 s each on 16 vCPUs (AMD EPYC, Intel Xeon).", "rev-vdW-DF2 single point on a slab, with a search for lower electronic states, 3 runs (72 to 76 atoms): 23 to 355 s each on 16 vCPUs (AMD EPYC, Intel Xeon).", "r²SCAN+rVV10 single point on a slab, with a search for lower electronic states, 2 runs (72 to 76 atoms): 95 to 119 s each on 16 vCPUs (AMD EPYC).", "optB88-vdW single point on a slab, with a search for lower electronic states, 2 runs (72 to 76 atoms): 31 to 51 s each on 16 vCPUs (AMD EPYC).", "RPBE single point on a slab, with a search for lower electronic states, 2 runs (72 to 76 atoms): 31 to 94 s each on 16 vCPUs (AMD EPYC, Intel Xeon).", "rev-vdW-DF2 force constants of an adsorbate by finite differences in the DFT code (76 atoms): 464 s on 16 vCPUs (Intel Xeon)."]}